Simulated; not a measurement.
{"material": "amorphous In₃₄Sn₂₉Zn₂₉Zr₈ oxide", "family": "amorphous oxide semiconductors", "design": {"base": "In", "second": "Zn", "second_percent": 29, "third": "Sn", "third_percent": 29, "fourth": "Zr", "fourth_percent": 8}, "nominal_atomic_percent": {"In": 13.39, "O": 60.63, "Sn": 11.42, "Zn": 11.42, "Zr": 3.15}, "method": "One cell of this glass, which learned potentials quenched from the melt and DFT then relaxed. One cell's values scatter about the glass's. Springs kept the hot anions from pairing. So fast a quench leaves more disorder than a real glass has, and the composition may really crystallise or unmix. VASP then calculated the cells in r²SCAN+rVV10 at one k-point, without spin. A learned potential proposes how the ions follow a strain or a field, and directions in which it slides are pinned. That can leave one cell's modulus a fifth too high. The moduli are Voigt's averages, an upper bound. Neighbours are counted within 1.32 times the cation's usual distance to its three nearest anions, and their means are over the cations. The mean bond length averages each kind of bond's median. The formation energy is from the elements' crystals and molecules, with no correction. The electrons' responses are plain r²SCAN's. The spectrum is of independent electrons on a finer mesh, with the empty bands raised by HSE06's shift. Tauc's line is fitted where α is 30,000 to 200,000 per cm, and no gap is given where it ends well below the cells' lowest transitions. The index is at 633 nm, from ε∞ in a finite field, with that spectrum's dispersion.", "check_against_measurements": {"summary": "Against measurements on dense films and bulk glasses of oxides and oxynitrides, this method's mean error, and its root-mean-square error in a change, were: density 1% low and 5% (45 cases); Young's modulus 18% low and 21% (29 cases); index 1% high and 3% (34 cases); dielectric constant κ 3% low and 37% (76 cases); Tauc gap 13% low and 23% (31 cases, and 1 with no value). Over amorphous materials of all sorts, they were 1% high and 2% for 50 bond lengths, and 1% high and 13% for 53 coordination numbers. No formation energy or thermal conductivity was compared.", "properties": {"density": {"bar": "met", "least_change_taken_as_resolved": "12%"}, "Young's modulus": {"bar": "missed, with an error in a change of 21% (23% among films), against a bar of 11% and 64% for predicting no change", "least_change_taken_as_resolved": "26%"}, "refractive index": {"bar": "missed, with an error in a change of 4.1% among films, against a bar of 3.5% and 19% for predicting no change", "least_change_taken_as_resolved": "7%"}, "dielectric constant κ": {"bar": "missed, with an error in a change of 37% (45% among films), against a bar of 15% and 90% for predicting no change", "least_change_taken_as_resolved": "57%"}, "mean bond length": {"bar": "missed, with an error in a change of 2.7% among films, against a bar of 2% and 22% for predicting no change", "least_change_taken_as_resolved": "4%"}, "mean coordination number": {"bar": "missed, with an error in a change of 13% (15% among films), against a bar of 10% and 69% for predicting no change", "least_change_taken_as_resolved": "17%"}}}, "atoms_in_the_cell": {"In": 14, "O": 63, "Sn": 12, "Zn": 12, "Zr": 3}, "density_g_per_cm3": 6.441, "youngs_modulus_gpa": 114.629, "mean_coordination": 5.415, "mean_bond_length_angstrom": 2.099, "formation_energy_ev_per_atom": -1.872, "bulk_modulus_gpa": 107.134, "shear_modulus_gpa": 43.365, "failures": [], "structure_from_the_learned_potential": {"cubic_cell_side_angstrom": 10.962, "positions_angstrom": {"In": [[6.113, 3.215, 0.933], [3.65, 8.786, 4.291], [6.052, 3.882, 4.705], [0.715, 0.158, 3.706], [6.46, 9.551, 7.787], [6.745, 9.135, 2.517], [6.521, 5.243, 8.346], [8.95, 2.332, 10.131], [9.096, 1.939, 2.768], [3.702, 0.748, 0.954], [0.285, 0.317, 0.358], [2.112, 6.476, 2.095], [5.29, 8.006, 10.456], [8.53, 5.192, 2.762]], "O": [[6.348, 3.75, 6.876], [3.873, 5.472, 1.442], [6.939, 6.847, 9.606], [10.805, 5.867, 9.072], [0.065, 2.511, 10.636], [10.428, 9.885, 6.83], [3.939, 10.848, 4.571], [7.411, 5.596, 4.716], [9.732, 0.467, 4.831], [5.489, 1.846, 5.509], [10.888, 2.355, 4.011], [5.373, 10.822, 2.017], [6.734, 9.71, 9.862], [5.502, 2.603, 2.999], [7.696, 8.386, 6.562], [0.496, 7.799, 2.566], [2.87, 2.401, 7.676], [1.248, 9.244, 4.679], [9.452, 6.329, 1.119], [10.027, 5.536, 4.23], [9.466, 0.215, 10.115], [0.547, 9.16, 0.198], [1.99, 0.101, 1.938], [1.213, 6.422, 0.204], [6.101, 7.601, 1.313], [9.945, 3.78, 2.007], [7.195, 10.551, 4.122], [5.547, 4.158, 10.026], [1.478, 1.0, 5.529], [8.096, 3.295, 4.044], [8.72, 2.572, 6.563], [10.895, 1.626, 8.018], [1.859, 8.181, 8.497], [4.591, 5.189, 4.045], [3.668, 9.472, 10.829], [2.595, 5.438, 7.109], [1.37, 4.455, 1.807], [4.765, 0.913, 10.17], [8.448, 5.576, 7.359], [3.924, 6.459, 9.679], [7.244, 1.859, 9.1], [9.675, 8.46, 9.139], [10.911, 4.013, 6.128], [7.895, 0.018, 7.069], [5.381, 6.445, 7.005], [2.542, 10.6, 7.439], [8.917, 4.348, 10.409], [2.533, 3.406, 4.297], [5.11, 0.34, 7.53], [3.917, 2.902, 0.936], [10.267, 0.382, 2.154], [5.644, 8.039, 4.052], [3.31, 8.149, 2.399], [1.918, 4.113, 9.89], [8.427, 9.303, 1.357], [3.056, 8.11, 6.135], [2.079, 0.668, 10.076], [0.077, 7.276, 6.478], [1.65, 6.05, 4.209], [4.631, 8.763, 8.436], [6.788, 5.034, 1.679], [7.657, 1.806, 0.916], [9.271, 8.427, 4.186]], "Sn": [[0.449, 7.647, 9.815], [6.823, 1.806, 7.179], [8.863, 4.478, 5.773], [8.712, 9.856, 5.463], [1.311, 9.079, 6.732], [5.592, 0.752, 3.792], [0.052, 7.405, 4.455], [10.641, 1.912, 6.034], [3.687, 4.656, 10.587], [1.489, 2.328, 9.099], [3.616, 7.037, 7.76], [3.706, 10.537, 9.092]], "Zn": [[9.866, 8.219, 1.728], [6.488, 7.102, 5.536], [3.637, 3.758, 2.724], [7.803, 5.969, 0.081], [0.682, 5.446, 7.376], [6.632, 0.58, 10.51], [9.785, 10.807, 8.313], [2.229, 9.171, 1.203], [9.186, 7.279, 7.699], [5.312, 6.368, 2.57], [8.541, 9.325, 10.448], [3.081, 5.089, 5.305]], "Zr": [[3.371, 1.163, 6.252], [10.849, 4.718, 0.2], [0.683, 4.139, 3.642]]}}, "structure_relaxed_by_dft": {"cubic_cell_side_angstrom": 10.954, "positions_angstrom": {"In": [[6.107, 3.224, 0.924], [3.64, 8.779, 4.286], [6.05, 3.879, 4.708], [0.721, 0.149, 3.697], [6.467, 9.534, 7.794], [6.746, 9.125, 2.522], [6.517, 5.229, 8.344], [8.936, 2.329, 10.129], [9.068, 1.927, 2.759], [3.707, 0.753, 0.951], [0.296, 0.327, 0.353], [2.117, 6.469, 2.098], [5.29, 8.002, 10.449], [8.528, 5.183, 2.756]], "O": [[6.316, 3.738, 6.884], [3.88, 5.468, 1.444], [6.939, 6.856, 9.577], [10.789, 5.861, 9.081], [0.067, 2.52, 10.625], [10.422, 9.885, 6.826], [3.924, 10.847, 4.546], [7.414, 5.592, 4.712], [9.724, 0.454, 4.819], [5.478, 1.841, 5.496], [10.852, 2.364, 4.02], [5.386, 10.816, 2.004], [6.73, 9.695, 9.867], [5.498, 2.607, 2.985], [7.693, 8.373, 6.559], [0.508, 7.79, 2.567], [2.871, 2.408, 7.666], [1.243, 9.233, 4.674], [9.458, 6.331, 1.112], [10.03, 5.522, 4.229], [9.459, 0.221, 10.12], [0.541, 9.163, 0.206], [1.996, 0.108, 1.933], [1.235, 6.416, 0.196], [6.119, 7.597, 1.305], [9.934, 3.767, 1.998], [7.186, 10.54, 4.133], [5.537, 4.159, 10.014], [1.47, 0.99, 5.519], [8.079, 3.289, 4.033], [8.696, 2.565, 6.544], [10.879, 1.619, 8.011], [1.856, 8.18, 8.495], [4.589, 5.184, 4.05], [3.665, 9.466, 10.82], [2.589, 5.438, 7.112], [1.367, 4.452, 1.797], [4.766, 0.917, 10.157], [8.439, 5.559, 7.357], [3.922, 6.459, 9.676], [7.231, 1.857, 9.104], [9.669, 8.466, 9.132], [10.907, 4.0, 6.139], [7.897, 0.015, 7.078], [5.375, 6.433, 7.002], [2.542, 10.592, 7.428], [8.893, 4.347, 10.392], [2.531, 3.394, 4.289], [5.107, 0.344, 7.512], [3.9, 2.901, 0.92], [10.272, 0.394, 2.146], [5.638, 8.036, 4.047], [3.322, 8.134, 2.395], [1.909, 4.113, 9.873], [8.43, 9.322, 1.378], [3.055, 8.105, 6.132], [2.076, 0.673, 10.049], [0.077, 7.27, 6.479], [1.656, 6.042, 4.211], [4.633, 8.758, 8.424], [6.785, 5.036, 1.675], [7.64, 1.796, 0.921], [9.264, 8.408, 4.186]], "Sn": [[0.448, 7.648, 9.816], [6.808, 1.796, 7.185], [8.869, 4.474, 5.769], [8.706, 9.842, 5.461], [1.308, 9.076, 6.729], [5.59, 0.754, 3.78], [0.055, 7.392, 4.453], [10.62, 1.896, 6.031], [3.674, 4.659, 10.58], [1.482, 2.333, 9.077], [3.614, 7.036, 7.758], [3.709, 10.53, 9.081]], "Zn": [[9.876, 8.233, 1.724], [6.48, 7.093, 5.531], [3.653, 3.754, 2.724], [7.792, 5.986, 0.078], [0.676, 5.434, 7.38], [6.63, 0.564, 10.532], [9.756, 10.787, 8.316], [2.231, 9.158, 1.206], [9.167, 7.266, 7.709], [5.311, 6.371, 2.568], [8.542, 9.321, 10.457], [3.082, 5.099, 5.306]], "Zr": [[3.372, 1.166, 6.237], [10.841, 4.719, 0.189], [0.688, 4.123, 3.637]]}}, "run_times": ["melt and quench on the learned potential PET-MAD-S 1.6 (with VASP's single points, to correct its pressure), 6 runs (102 to 104 atoms): 2,715 to 6,246 s each on 16 vCPUs (AMD EPYC, Intel Xeon).", "r²SCAN+rVV10 relaxation in VASP, 6 runs (102 to 104 atoms): 1,088 to 3,386 s each on 16 vCPUs (AMD EPYC).", "r²SCAN response to a field in VASP, 4 runs (102 to 104 atoms): 1,857 to 3,535 s each on 16 vCPUs (AMD EPYC, Intel Xeon).", "r²SCAN+rVV10 force constants in VASP, 4 runs (102 to 104 atoms): 1,981 to 2,363 s each on 16 vCPUs (AMD EPYC).", "r²SCAN+rVV10 elastic constants in VASP, 6 runs (102 to 104 atoms): 2,268 to 4,145 s each on 16 vCPUs (AMD EPYC, Intel Xeon).", "HSE06 levels in VASP, 4 runs (102 to 104 atoms): 260 to 432 s each on 16 vCPUs (AMD EPYC).", "r²SCAN optical spectrum in VASP, 4 runs (102 to 104 atoms): 1,912 to 2,508 s each on 16 vCPUs (AMD EPYC, Intel Xeon)."]}